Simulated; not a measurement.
{"formula": "LaY3Te4", "space_group": "Cmmm", "property": "relaxed structure and formation energy", "method": {"name": "r²SCAN+rVV10", "program": "dft"}, "notes": ["A learned potential took the relaxation's first steps, and DFT finished it. No distortion of lower symmetry was looked for, except any that an order of spins or orbitals brings, so the crystal may be unstable against one.", "The values with spin–orbit coupling rest on a further run, with no atom moved. All the others leave it out.", "The hull is built from a list of measured and predicted phases of these elements, in the same method. Most of those were relaxed by a learned potential and then loosely by DFT, which in a few left the potential's cell as it was.", "In our tests the cohesive energies of 22 transition metals missed by 0.4 eV per atom on average, and a compound carries its elements' errors in proportion.", "The states at the Fermi level are averaged over about 0.1 eV.", "A label such as Y1 counts that element's sites, in the structure's order.", "The formation energy is relative to double hcp La, hcp Y (ferromagnetic in r²SCAN+rVV10, unlike the real metal; the moments lower that metal by about 40 meV per Y atom) and trigonal Te.", "Our list of phases has no other structure of this formula, so none was compared."], "structure": {"cell": {"a": 8.824, "b": 12.443, "c": 4.387}, "sites": [["La", "2a", 0, 0, 0], ["Y", "2b", 0.5, 0, 0], ["Y", "4f", 0.25, 0.25, 0.5], ["Te", "4h", 0.2613, 0, 0.5], ["Te", "4i", 0, 0.2556, 0]], "relaxed_in": "r²SCAN+rVV10", "before_relaxation": {"source": "a calculated one from the Alexandria database", "space_group": "Cmmm", "cell": {"a": 8.947, "b": 12.506, "c": 4.367}, "sites": [["La", "2a", 0, 0, 0], ["Y", "2b", 0.5, 0, 0], ["Y", "4f", 0.25, 0.25, 0.5], ["Te", "4h", 0.2607, 0, 0.5], ["Te", "4i", 0, 0.2552, 0]]}}, "values": {"formation_energy_eV_per_atom": -1.611, "energy_above_hull_meV_per_atom": 33, "cohesive_energy_eV_per_atom": 5.02, "band_gap_eV": 0.0, "states_at_fermi_level_per_eV_per_atom": 0.59, "unenhanced_sommerfeld_coefficient_mJ_per_K2_per_mol_of_atoms": 1.38, "density_g_per_cm3": 6.32, "volume_Å3_per_atom": 30.11, "magnetic_order": "none", "formation_energy_with_spin_orbit_eV_per_atom": -1.602, "band_gap_with_spin_orbit_eV": 0.0, "states_at_fermi_level_with_spin_orbit_per_eV_per_atom": 0.58, "dimensions_of_bonding": 3, "is_polar": false, "nearest_neighbours_Å": {"Y–Te": 3.04, "La–Te": 3.18}, "neighbours": {"La": "6 Te at 3.18 Å [LaTe₆ octahedron]", "Y1": "6 Te at 3.04 Å [YTe₆ octahedron]", "Y2": "6 Te at 3.11 Å [YTe₆ octahedron]", "Te1": "4 Y (2 at 3.04 and 2 at 3.11 Å) and 2 La at 3.18 Å", "Te2": "5 Y (1 at 3.04 and 4 at 3.11 Å) and 1 La at 3.18 Å"}, "lowest_mixture_of_other_formulas": [{"formula": "YTe", "space_group": "P6_3/mmc", "share_of_atoms": 0.75, "formation_energy_eV_per_atom": -1.578, "structure_is_by_analogy": true}, {"formula": "LaTe", "space_group": "Fm-3m", "share_of_atoms": 0.25, "formation_energy_eV_per_atom": -1.842, "structure_is_from": "the Materials Project"}], "energy_above_that_mixture_meV_per_atom": 33}, "notes_on_the_results": {"notes": ["Through its 6 Te, La shares edges with 2 La and 10 Y, and corners with 6 Y. Through its 6 Te, Y1 shares edges with 2 La and 10 Y, and corners with 6 La. Through its 6 Te, Y2 shares edges with 4 La and 8 Y, and corners with 6 Y (Y–Te–Y 176 to 177°).", "The YTe in the mixture lies 35 meV per atom below a measured form, which is in space group Fm-3m (COD 9008769).", "The relaxed crystal is itself among the listed phases, one from Alexandria.", "No lower state came from starting with parallel or opposed spins."], "on_the_method": {"known_error": "On compounds with a large volume per atom in our tests, it missed measured formation enthalpies by 0.06 eV per atom and volumes by 1.7% on average. Its competing phases and elements may have used any of our builds. Put on one zero, their energies agreed within 0.13 meV per atom in nine of ten, but about one magnetic run in fifty ended in another state."}}, "run_times": {"relaxation_and_ground_state": ["The learned potential PET-MAD, first guess at the structure, which DFT may not use (8 atoms): 15 s on 4 vCPUs (AMD EPYC).", "r²SCAN+rVV10 single point, 6 runs (8 atoms): from 12 s (128 k-points, light settings) to 23 s (128 k-points, spin-polarised, light settings) on 4 vCPUs (AMD EPYC), summing to 1.7 min.", "r²SCAN+rVV10 single point, 5 runs: from 9 s (8 atoms, 128 k-points, spin-polarised, light settings) to 15 s (16 atoms, 64 k-points, spin-polarised, light settings) on 16 vCPUs (AMD EPYC), summing to 63 s.", "r²SCAN+rVV10 relaxation, 2 runs (8 atoms): 10 s (144 k-points, 6 steps) and 19 s (384 k-points, 4 steps) on 16 vCPUs (AMD EPYC).", "r²SCAN+rVV10 single point with band energies (8 atoms, 225 k-points, bands at 166 k-points): 10 s on 16 vCPUs (AMD EPYC).", "r²SCAN+rVV10 single point with density of states (8 atoms, 105 k-points, 840-point k-mesh for the density of states): 10 s on 16 vCPUs (AMD EPYC).", "r²SCAN+rVV10+SOC single point with density of states (8 atoms, 105 k-points, 840-point k-mesh for the density of states): 27 s on 16 vCPUs (AMD EPYC).", "Together these used 45 vCPU-minutes."]}}